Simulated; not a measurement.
{"formula": "AgMnF6", "space_group": "P-1", "property": "refractive index and optical absorption", "method": {"name": "r²SCAN+U by independent particles, moved to HSE06's gap, without excitons, local fields, phonons or spin–orbit coupling", "program": "dft", "known_error": "We have no test on magnets, and in our tests on 54 other crystals with direct gaps over 1.2 eV, it missed the refractive index measured below the gap by 3% on average."}, "notes": ["The onsets share the error of HSE06's gap. In our tests on 44 magnetic insulators of 3d metals, HSE06 missed the measured gap, mostly an edge of absorption, by 0.7 eV on average, and was usually too wide.", "Coordinates of k are in the reciprocal axes of the conventional cell.", "The remaining notes are on the crystal's structure and ground state.", "r²SCAN+U can choose the wrong magnetic order, or give one to a crystal that really has none."], "caution": "Some of these results are doubtful; see the notes after them.", "values": {"refractive_index_at_long_wavelengths": 1.81, "electronic_permittivity": 3.28, "refractive_index_at_589_nm": 1.89, "refractive_index_at_589_nm_by_polarisation": {"at 59° from b": 1.79, "at 16° from c": 1.93, "at 27° from a": 1.95}, "birefringence_at_long_wavelengths": 0.145, "birefringence_at_589_nm": 0.168, "abbe_number": null, "onset_of_direct_absorption_at_1_per_μm_eV": 2.46, "onset_above_band_gap_eV": 0.18, "onset_of_direct_absorption_at_10_per_μm_eV": 4.0, "direct_absorption_at_589_nm_per_μm": 0, "efficiency_of_an_ideal_solar_cell_0.5_μm_thick_by_direct_absorption_percent": 8.7}, "structure": {"cell": {"a": 4.91, "b": 5.148, "c": 5.296, "alpha": 65.93, "beta": 89.32, "gamma": 59.11}, "sites": [["Ag", "1a", 0, 0, 0], ["Mn", "1f", 0.5, 0, 0.5], ["F", "2i", 0.1194, 0.1549, 0.2704], ["F", "2i", 0.2668, 0.1631, 0.7313], ["F", "2i", 0.4484, 0.4024, 0.2884]], "relaxed_in": "r²SCAN+U (U = 1.7 eV on Mn)", "starting_structure": "a calculated one, made by putting other elements into a structure from the Materials Project or the Crystallography Open Database and relaxing it with the learned potential PET-OMat"}, "ground_state": {"method": "r²SCAN+U", "program": "dft", "energy_above_hull_meV_per_atom": 0, "magnetic_order": "ferrimagnetic"}, "notes_on_the_results": {"notes": ["Every transition is moved up by 1.71 eV, which makes the least direct gap 2.38 eV, as in HSE06. The band gap in HSE06 is 2.29 eV, and without phonons nothing is absorbed between the two.", "The transition across r²SCAN+U's least direct gap, at the zone-boundary point k = (0, 0.5, 0), is forbidden or nearly so: its Kane energy 2|p|²/m is under 0.01 eV. No transition at that point up to 3.0 eV higher has a mean Kane energy of 1 eV.", "Some polarisation reaches 1 per μm at 2.40 eV, and at 2.68 eV all of them do, a spread of 0.27 eV. The first polarisation lies at 28° from a and the last at 21° from c, 81° apart.", "Up to 9 eV, the mean ε₂, smoothed, has peaks of 0.40 at 2.7 eV, 3.6 at 4.9 eV, 2.5 at 5.8 eV and 4.3 at 6.8 eV.", "The mean index rises by 0.0894 from 656 to 486 nm, for an Abbe number of 10.0, which doesn't count, since the crystal absorbs at or near those wavelengths.", "Sunlight (AM1.5G) offers 9.1 mA/cm² above the band gap of 2.29 eV, of which a film 500 nm thick on a mirror, with no reflection at its front, absorbs 4.8 by direct transitions. With only the radiative loss of a perfect absorber with that gap, a film's efficiency would be 8.7%. That is as uncertain as the absorption near the edge.", "The shift exceeds the gap that it corrects, so the strength of the absorption near the edge is uncertain. Where that absorption is strong, the index is uncertain too, even at long wavelengths. In a magnet one shift for all transitions is crude, and those within an ion's own shell, which colour many such crystals, are missing.", "The remaining notes are on the crystal's structure and ground state.", "The crystal has moments on Ag, which has no U, and in our tests on such compounds the gap in r²SCAN+U was typically a third of HSE06's."]}, "run_times": {"this_property": ["HSE06 single point with band energies (8 atoms, 80 k-points, bands at 6 k-points, spin-polarised): 22 s on 16 vCPUs (AMD EPYC).", "r²SCAN+U single point with independent-particle optics, 2 runs (8 atoms, 384 k-points, spin-polarised): 26 s (1 k-point for the optics, 16 empty bands) and 3.0 min (29 empty bands) on 16 vCPUs (AMD EPYC).", "Together these used 61 vCPU-minutes."]}}